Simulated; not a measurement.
{"formula": "ScZr2Sb2", "space_group": "P4/mbm", "property": "plasma frequency and Fermi velocity", "method": {"name": "r²SCAN", "program": "The DFT code and BoltzTraP2 26.3.1", "known_error": "In our tests on 28 metals, its plasma frequencies missed the measured ones by 13% in the median and were mostly too high, most of all in the magnets Fe and FeSn, at 1.7 and 2.6 times the measured."}, "notes": ["BoltzTraP2 interpolated the bands from 237 irreducible k-points. The sums over the Fermi surface are at 300 K, without spin–orbit coupling. The plasma frequency is Drude's, unscreened. All electrons are taken to have one mean free path λ, which isn't calculated. Correlations that make electrons heavier are left out."], "values": {"plasma_frequency_eV": 1.77, "rms_fermi_velocity_1e5_m_per_s": 2.3, "resistivity_times_mean_free_path_1e-16_ohm_m2": 37.9, "lowest_plasma_frequency_eV": 1.31, "highest_plasma_frequency_eV": 2.43, "resistivity_times_mean_free_path_along_best_axis_1e-16_ohm_m2": 20.6, "resistivity_times_mean_free_path_along_worst_axis_1e-16_ohm_m2": 65.6}, "structure": {"cell": {"a": 7.75, "c": 3.83}, "sites": [["Sc", "2a", 0, 0, 0], ["Zr", "4h", 0.1496, 0.6496, 0.5], ["Sb", "4g", 0.3522, 0.8522, 0]], "relaxed_in": "r²SCAN", "starting_structure": "a calculated one from the Alexandria database"}, "ground_state": {"method": "r²SCAN", "program": "dft", "energy_above_hull_meV_per_atom": 83, "magnetic_order": "none"}, "notes_on_the_results": {"notes": ["The plasma frequency is 1.31 eV in the ab plane and 2.43 along c, with a root mean square of 1.77. On their own k-mesh, these sums have 0.52 states per eV and atom at the Fermi level.", "The resistivity times λ is 65.6 × 10⁻¹⁶ Ω m² in the ab plane and 20.6 along c, with a harmonic mean of 37.9."]}, "run_times": {"this_property": ["r²SCAN single point with band energies (10 atoms, 180 k-points, bands at 42 k-points): 18 s on 4 vCPUs (AMD EPYC).", "r²SCAN single point with band energies, 4 runs (10 atoms, 180 k-points): from 9 s (bands at 100 k-points) to 21 s (bands at 320 k-points) on 16 vCPUs (AMD EPYC), summing to 55 s.", "BoltzTraP2, band interpolation and Boltzmann transport, 3 runs (10 atoms, 6 bands): from 2 s (42 irreducible k-points) to 3 s (237 irreducible k-points) on 4 vCPUs (AMD EPYC), summing to 7 s.", "Together these used 16 vCPU-minutes."]}}